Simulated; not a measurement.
{"formula": "HfZr3N4", "space_group": "Pm-3m", "property": "band gap", "method": {"name": "HSE06, without phonons or spin–orbit coupling", "program": "dft", "known_error": "In our tests HSE06 closed several narrow gaps, of up to 0.3 eV, and an optical one of 0.75 eV. A zero can also be false where the real crystal has a lower symmetry."}, "notes": ["The calculation keeps the crystal's symmetry, so it could miss a gap that needs orbitals or charges to order, or atoms to pair."], "caution": "The crystal's structure or ground state is in some doubt; see the notes after the results.", "values": {"band_gap_eV": 0.0}, "structure": {"cell": {"a": 4.571}, "sites": [["Hf", "1a", 0, 0, 0], ["Zr", "3c", 0, 0.5, 0.5], ["N", "1b", 0.5, 0.5, 0.5], ["N", "3d", 0.5, 0, 0]], "relaxed_in": "r²SCAN", "starting_structure": "a calculated one from the Alexandria database"}, "ground_state": {"method": "r²SCAN", "program": "dft", "energy_above_hull_meV_per_atom": 40, "band_gap_eV": 0.0, "band_gap_with_spin_orbit_eV": 0.0, "magnetic_order": "none"}, "notes_on_the_results": {"notes": ["The remaining notes are on the crystal's structure and ground state.", "Another structure of this formula, one from Alexandria in space group R-3m, lies 7 meV per atom below the crystal."]}, "run_times": {"this_property": ["HSE06 single point with band energies (8 atoms, 256 k-points, bands at 2 k-points): 49 s on 16 vCPUs (AMD EPYC)."]}}